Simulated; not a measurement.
{"formula": "CaCuCrS3", "space_group": "P2_1/m", "property": "relaxed structure and formation energy", "method": {"name": "r²SCAN", "program": "dft", "known_error": "On compounds other than oxides and halides in our tests, it missed measured formation enthalpies by 0.06 eV per atom and volumes by 1.6% on average. Its competing phases and elements may have used any of our builds. Put on one zero, their energies agreed within 0.13 meV per atom in nine of ten, but about one magnetic run in fifty ended in another state."}, "notes": ["A learned potential took the relaxation's first steps, and DFT finished it. No distortion of lower symmetry was looked for, except any that an order of spins or orbitals brings, so the crystal may be unstable against one.", "The hull is built from a list of measured and predicted phases of these elements, in the same method. Most of those were relaxed by a learned potential and then loosely by DFT, which in a few left the potential's cell as it was.", "In our tests the cohesive energies of 22 transition metals missed by 0.4 eV per atom on average, and a compound carries its elements' errors in proportion.", "A label such as S1 counts that element's sites, in the structure's order.", "Our list of phases has no other structure of this formula, so none was compared.", "Its gap is called direct or indirect in the zone of the magnetic cell, which is twice as large as the crystal's primitive cell and folds its bands.", "r²SCAN can choose the wrong magnetic order, or give one to a crystal that really has none."], "caution": "Some of these results are doubtful; see the notes after them.", "structure": {"cell": {"a": 7.368, "b": 3.668, "c": 8.228, "beta": 104.81}, "sites": [["Ca", "2e", 0.2023, 0.25, 0.2525], ["Cu", "2e", 0.0857, 0.25, 0.5904], ["Cr", "2e", 0.669, 0.25, 0.1559], ["S", "2e", 0.1151, 0.25, 0.8716], ["S", "2e", 0.554, 0.25, 0.8546], ["S", "2e", 0.7478, 0.25, 0.4676]], "relaxed_in": "r²SCAN", "before_relaxation": {"source": "a calculated one from the Open Quantum Materials Database", "space_group": "P2_1/m", "cell": {"a": 7.257, "b": 3.671, "c": 8.302, "beta": 105.16}, "sites": [["Ca", "2e", 0.2089, 0.25, 0.2577], ["Cu", "2e", 0.0885, 0.25, 0.5943], ["Cr", "2e", 0.672, 0.25, 0.1558], ["S", "2e", 0.1111, 0.25, 0.8729], ["S", "2e", 0.5531, 0.25, 0.8585], ["S", "2e", 0.7415, 0.25, 0.4647]]}}, "values": {"formation_energy_eV_per_atom": -1.279, "energy_above_hull_meV_per_atom": 61, "cohesive_energy_eV_per_atom": 4.33, "band_gap_eV": 0.7, "gap_is_direct": true, "least_direct_gap_eV": 0.7, "density_g_per_cm3": 3.89, "volume_Å3_per_atom": 17.91, "magnetic_order": "antiferromagnetic", "kind_of_order_is_decided_in_this_method": true, "net_moment_μB_per_formula_unit": 0.0, "dimensions_of_bonding": 3, "is_polar": false, "nearest_neighbours_Å": {"Cu–S": 2.27, "Cr–S": 2.41, "Ca–S": 2.86}, "neighbours": {"Ca": "7 S at 2.86 to 3.03 Å", "Cu": "4 S (1 at 2.27, 2 at 2.32 and 1 at 2.44 Å), 2 Cu at 2.49 Å and 2 Cr at 3.01 Å [CuS₄ tetrahedron, angles 104 to 117°]", "Cr": "6 S (1 at 2.41, 2 at 2.45 and 3 at 2.48 Å) and 2 Cu at 3.01 Å [CrS₆ octahedron, angles 83 to 97°]", "S1": "1 Cu at 2.27 Å, 2 Cr at 2.48 Å and 3 Ca (2 at 2.94 and 1 at 3.03 Å)", "S2": "3 Cr (1 at 2.41 and 2 at 2.45 Å) and 2 Ca at 2.86 Å", "S3": "3 Cu (2 at 2.32 and 1 at 2.44 Å), 1 Cr at 2.48 Å and 2 Ca at 2.89 Å"}, "shortest_distances_of_other_pairs_Å": {"Ca–Cu": 3.11, "Cr–Cr": 3.59, "Ca–Ca": 3.67, "Ca–Cr": 3.72}, "lowest_mixture_of_other_formulas": [{"formula": "CuCr2S4", "space_group": "Fd-3m", "share_of_atoms": 0.583, "formation_energy_eV_per_atom": -0.89, "structure_is_from": "the Materials Project"}, {"formula": "CaS", "space_group": "Fm-3m", "share_of_atoms": 0.333, "formation_energy_eV_per_atom": -2.461, "structure_is_from": "the Materials Project"}, {"formula": "Cu", "share_of_atoms": 0.083}], "energy_above_that_mixture_meV_per_atom": 61}, "notes_on_the_results": {"notes": ["Through its 7 S, Ca shares faces with 2 Ca, edges with 2 Ca, 3 Cu and 4 Cr, and corners with 3 Cu and 6 Cr. Through its 4 S, Cu shares edges with 3 Ca, 2 Cu and 2 Cr, and corners with 3 Ca, 2 Cu (Cu–S–Cu 104°) and 1 Cr. Through its 6 S, Cr shares edges with 4 Ca, 2 Cu and 4 Cr, and corners with 6 Ca and 1 Cu.", "The formation energy is relative to fcc Ca, fcc Cu, antiferromagnetic bcc Cr and orthorhombic S₈.", "Without a U, the gap in r²SCAN of a compound with moments on an open d shell can be several times too narrow."]}, "run_times": {"relaxation_and_ground_state": ["The learned potential PET-OMat, first guess at the structure, which DFT may not use (12 atoms): 9 s on 4 vCPUs (AMD EPYC).", "r²SCAN single point, 7 runs (12 atoms): from 11 s (80 k-points, light settings) to 21 s (80 k-points, spin-polarised, light settings) on 4 vCPUs (AMD EPYC), summing to 1.8 min.", "r²SCAN single point, 12 runs (spin-polarised): from 7 s (12 atoms, 192 k-points) to 27 s (24 atoms, 96 k-points) on 16 vCPUs (AMD EPYC), summing to 2.7 min.", "r²SCAN relaxation (12 atoms, 80 k-points, spin-polarised, 6 steps): 13 s on 16 vCPUs (AMD EPYC).", "r²SCAN single point with band energies, 2 runs (24 atoms, 96 k-points, spin-polarised): 33 s (bands at 36 k-points) and 66 s (bands at 114 k-points) on 16 vCPUs (AMD EPYC).", "Together these used 81 vCPU-minutes."]}}